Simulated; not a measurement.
{"formula": "CsRh(HF2)F4", "space_group": "P-1", "property": "magnetic ground state among collinear orders", "method": {"name": "r²SCAN", "program": "dft", "known_error": "On insulators without a U in our tests, it told rightly whether a magnet has a net moment or is an antiferromagnet in 124 of 135, missed measured ordered moments by 0.4 μB on average, and gave an order to 9 of 22 that really have none. Its competing phases and elements may have used any of our builds. Put on one zero, their energies agreed within 0.13 meV per atom in nine of ten, but about one magnetic run in fifty ended in another state."}, "notes": ["The moments are spins alone, and a site's is that within a sphere whose radius is about 0.4 of its atom's shortest bond. That holds only a third to three quarters of a 4d or 5d ion's spin.", "A label such as F2 counts that element's sites, in the structure's order."], "caution": "Some of these results are doubtful; see the notes after them.", "structure": {"cell": {"a": 5.226, "b": 5.166, "c": 5.503, "alpha": 88.29, "beta": 97.34, "gamma": 104.75}, "sites": [["Cs", "1a", 0, 0, 0], ["Rh", "1h", 0.5, 0.5, 0.5], ["H", "1f", -0.5, 0, 0.5], ["F", "2i", 0.1561, 0.2908, 0.5438], ["F", "2i", 0.3642, 0.6024, 0.1862], ["F", "2i", 0.4406, 0.8294, 0.6347]], "relaxed_in": "r²SCAN", "starting_structure": "a calculated one from the Alexandria database"}, "values": {"magnetic_order": "ferromagnetic", "kind_of_order_is_decided_in_this_method": false, "net_moment_μB_per_formula_unit": 1.0, "magnetisation_T": 0.082, "site_moments_μB": {"Rh": 0.55, "F2": 0.07, "F1": 0.07}, "list_of_orders": [{"order": "spins opposed in all of the Rh–Rh pairs at 5.17 Å, none at 5.23 Å and none at 5.50 Å", "energy_meV_per_magnetic_atom": -0.2}, {"order": "spins opposed in none of the Rh–Rh pairs at 5.17 Å, none at 5.23 Å and all at 5.50 Å", "energy_meV_per_magnetic_atom": 0.0}, {"order": "parallel spins", "energy_meV_per_magnetic_atom": 0}, {"order": "spins opposed in none of the Rh–Rh pairs at 5.17 Å, all at 5.23 Å and none at 5.50 Å", "energy_meV_per_magnetic_atom": 0.0}]}, "ground_state": {"method": "r²SCAN", "program": "dft", "energy_above_hull_meV_per_atom": 15}, "notes_on_the_results": {"notes": ["By their coarse meshes of k-points, the list's energies can be several meV off.", "The lowest orders that were compared lie within 1 meV per magnetic atom of each other, so in this method the crystal would order only below about 10 K, if at all, unless other pairs of spins couple more strongly.", "The crystal's relaxation moved far from the starting structure.", "The magnetic order is undecided, since the lowest states are too close to rank with confidence. One of them has opposed spins and no net moment, and the values are for another.", "No state is clearly lower than this one, of those found from 13 collinear starts. The list's distances and energies, per Rh, are from rougher runs with fewer k-points, on the structure relaxed from parallel spins. With the full k-points, and relaxed only where that promised a gain, the best other state lies 0.2 meV per Rh lower. That is so slight that parallel spins are shown by convention. The gap depends on the order: in r²SCAN and on the same k-points, another state, with opposed spins and no net moment, has a gap that is 0.09 eV wider. The list leaves out further states, from +0.1 up.", "Without a U, the gap in r²SCAN of a compound with moments on an open d shell can be several times too narrow.", "The ground state leaves out spin–orbit coupling, which is strong on Rh, and can change or remove the moments, and with them the order and any gap."]}}